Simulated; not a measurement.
{"formula": "GaN", "space_group": "P6_3mc", "property": "point defect", "of": {"defect": "P on Ga's site"}, "method": {"name": "r²SCAN supercell at one k-point, searched from several starting structures in PBEsol, corrected for its size, and set against HSE06's band edges, with the energies of the states that are stable or nearly so from a larger supercell of 140 atoms", "program": "VASP 6.6.1, with our DFT code for the band edges and the permittivity, and pydefect 0.10.1 for the correction", "known_error": "This sort of defect wasn't checked systematically, but donors' levels deeper than 0.1 eV were 0.4 eV from measured ones on average, and anion vacancies' 0.6 eV; formation energies were 0.5 eV off for Schottky and Frenkel pairs, nearly all in halides, and a like calculation of neutral oxygen vacancies was 0.8 eV off; those tests had no larger supercell."}, "notes": ["Charges from +2 to 0 were calculated, in a supercell of 72 atoms whose images lie 9.5 Å apart. There, at one mean-value k-point, away from Γ, VASP relaxed eleven defect structures with PBEsol, and then, with r²SCAN, the best at each charge that the defect held. A relaxation stops, often at its first step in the second functional, once it is predicted to gain under 4 meV more in the first or 8 meV in the second, and that gain is counted. One that runs out of steps may have up to 50 meV left. The size correction (after Kumagai and Oba) uses a static permittivity of 9.6 to 10.6 by axis.", "The remaining notes are on the crystal's structure and ground state.", "The gap in r²SCAN is typically 20 to 30% too narrow, by our tests."], "caution": "Some of these results are doubtful; see the notes after them.", "structure": {"cell": {"a": 3.183, "c": 5.183}, "sites": [["Ga", "2b", "1/3", "2/3", 0], ["N", "2b", "1/3", "2/3", 0.3768]], "relaxed_in": "r²SCAN", "starting_structure": "a calculated one from the Materials Project"}, "values": {"host_band_gap_eV": 3.2, "stable_charges": [2, 1, 0], "further_charges_may_be_stable": true, "transition_levels": [{"charges": "+2/+1", "above_valence_band_eV": 3.09, "below_conduction_band_eV": 0.11, "kind": "shallow donor"}, {"charges": "+1/0", "above_valence_band_eV": 3.17, "below_conduction_band_eV": 0.03, "kind": "shallow donor"}], "formation_energy_with_fermi_level_at_valence_band_top_eV": {"+2": -2.53, "+1": 0.56, "0": 3.73}, "formation_energy_with_fermi_level_in_mid_gap_eV": 0.67, "growth_for_these_energies": {"favours_the_defect": "most", "chemical_potentials_from_elements_at_0_K_eV": {"P": -0.78, "Ga": -0.28}, "in_equilibrium_with": ["N₂ gas at 1000 K and 1 bar", "solid GaP from the Materials Project"]}}, "ground_state": {"method": "r²SCAN", "program": "our DFT code", "energy_above_hull_meV_per_atom": 0, "magnetic_order": "none"}, "notes_on_the_results": {"notes": ["Aligned by the mean electrostatic potential, HSE06's valence-band top lies 0.56 eV below r²SCAN's, and its conduction-band bottom 0.30 eV above r²SCAN's, whose gap is 2.34 eV with the supercell's settings. Unless it is said below, a deep level stays put while those edges move, so its depth changes by that edge's shift.", "With r²SCAN, VASP also relaxed the states that are stable or nearly so in a larger supercell, of 140 atoms whose images lie 12.2 Å apart, and corrected them likewise. That changed their energies by −0.16 eV at +2. The results include those changes, while the structures and any other state's energy are the first cell's. Counting from the valence-band top, the first cell alone gave (+2/+1) shallow, about 0.11 eV from the conduction-band bottom by a hydrogen-like model; (+1/0) shallow, about 0.027 eV from the conduction-band bottom by a hydrogen-like model. A still larger cell might move the formation energy by up to as much again, either way.", "The level (+2/+1) is shallow: no deeper state of its electron was found by a search that began in PBEsol, and a hydrogen-like model with a calculated band mass of 0.19 free-electron masses binds it by roughly 0.11 eV. The level (+1/0) is shallow: no deeper state of its electron was found by a search that began in PBEsol, and a hydrogen-like model with a calculated band mass of 0.19 free-electron masses binds it by roughly 0.027 eV.", "At a charge of +2, it has 4 N at 1.70 Å, where Ga had 4 N at 1.95 Å.", "At a charge of 0 it or the atoms near it can rearrange, but the best such structure that was found misses being stable by 0.65 eV where it comes nearest: it has 3 N at 1.78 Å, where Ga had 4 N at 1.95 Å (of which 1 N is now 2.86 Å away), and one N atom has moved 0.8 Å away from the defect's site.", "No run was made at a negative charge, since the search stops where PBEsol shows no level of the defect's own for more electrons, so such a state isn't ruled out.", "N₂ is taken as no richer than at 1000 K and 1 bar, and all else is at 0 K. With the Fermi level less than 1.27 eV above the valence-band top its energy is below zero, so it would form until it had pushed the Fermi level back.", "Only the nearest neighbours are listed, so longer bonds may be left out. HSE06 often makes so wide a gap too narrow, by a few tenths of an eV or, in the widest, by over 2 eV, so levels may lie further from one edge or both than is given, and one just inside the true gap may be missed. The edges' error also passes into the formation energies of charged states, and of those with a shallow or localised carrier.", "The functionals r²SCAN and HSE06 agree that this defect can turn positive (a donor level), and that it is stable at a charge of +2, +1 and 0. A level counts here however deep it is, and needn't dope the crystal. Further charges may be stable in each. Of the levels that can be compared, (+2/+1) differs most: r²SCAN and HSE06 make it shallow by the same hydrogen-like model, and differ by under 1% of the gap. These results aren't independent: the hybrid starts from r²SCAN's structures and spins and tries no other charge, and r²SCAN takes HSE06's band edges. The defect wasn't calculated in DD-RSH-CAM.", "Across a series of dopants on Ga's site in this crystal, r²SCAN, HSE06 and DD-RSH-CAM mostly agree on the trend of the levels that all three give as values. Among 13 dopants, 24 pairs of those levels have the same charges and lie at least 5% of the gap apart in some functional, and all three put 23 of these pairs in the same order. That leaves out any level that one of them doesn't settle, on which they may agree less. On whether a dopant can turn positive, negative, both or neither anywhere in the gap, they agree for 11 of the 13 whose stable charges all three give."]}, "run_times": {"this_property": ["Our DFT code, r²SCAN single point (4 atoms, 245 k-points): 5 s on 4 vCPUs (AMD EPYC).", "Our DFT code, HSE06 single point (4 atoms, 245 k-points): 9 s on 16 vCPUs (AMD EPYC).", "Our DFT code, r²SCAN single point with band energies (4 atoms, 486 k-points, bands at 4 k-points): 3 s on 4 vCPUs (AMD EPYC).", "Our DFT code, r²SCAN DFPT Γ-point phonons, permittivity and Born charges with their ground state (4 atoms, 486 k-points, further k-points of its own for the field's response): 17 s on 4 vCPUs (AMD EPYC).", "pydefect, finite-size charge corrections, 8 runs: 2 to 3 s each on 4 vCPUs (AMD EPYC), summing to 20 s.", "Its runs, timed or not, include those on the perfect crystal, and any on an element, but not those behind its hull of competing phases."]}}